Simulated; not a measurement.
{"formula": "SrZn2Ti2O7", "space_group": "Imm2", "property": "orbital make-up of the electronic states", "method": {"name": "r²SCAN, with Löwdin's projections of the states", "program": "our DFT code", "known_error": "In our tests on 61 crystals, our DFT code and VASP agreed within 0.05 eV on a centre and 1 point on a share nine times in ten, but another choice of orbitals often changes a share by 10 to 60% of itself, and typically moves a centre by 0.1 eV, or by 0.3 for an early metal's d and 0.7 for a metal's p."}, "notes": ["Our DFT code projects the states on free atoms' orbitals, made orthogonal by Löwdin's method, and our own script averages over energy, so counts and shares are approximate.", "A shell's centre is the mean energy of the middle 80% of its filled states, over all its element's atoms, and its marks are the means around their 10% and 90% points. Its count includes its share of the bonds, so a formally empty shell has one too.", "What a shell has below the lowest energy that is counted, as in the 2s bands of N, O and F, is left out, so its count can be short.", "In our tests against measurement (in arXiv:1505.05245 and arXiv:2007.11150), r²SCAN put the d states of Zn and Cd 1.6 to 3.2 eV too high.", "Energies are from the valence-band top, and states are counted down to −12 eV, or −17 for Zn 3d. A shell may have gaps between its marks, so its centre is a mean and needn't be a level. Weight in a distant band can pull a mark far out, and the centre too.", "The shares of the highest filled and the lowest empty state are means over any states that are degenerate with them. Those within 0.3 eV can differ, since a flatter band nearby can outweigh that state.", "The rest of the states lies in shells that aren't named, such as most elements' outer s, or in no orbital, as between the atoms. Most metals' empty p shells aren't projected on, so their neighbours' counts and shares take in part of that weight.", "The empty d shell of Sr is projected on for the shares, and not for the counts.", "The d shell of Sr is wide enough to take in part of the neighbours' states, so its weight in the filled states can be too high.", "The remaining notes are on the crystal's structure and ground state.", "The gap in r²SCAN is typically 20 to 30% too narrow, by our tests."], "structure": {"cell": {"a": 3.667, "b": 16.133, "c": 4.933}, "sites": [["Sr", "2a", 0, 0, 0], ["Zn", "4d", 0, 0.2736, 0.4591], ["Ti", "4d", 0, 0.3876, 0.9656], ["O", "2b", 0, 0.5, 0.8488], ["O", "4d", 0, 0.1179, 0.3637], ["O", "4d", 0, 0.2668, 0.8646], ["O", "4d", 0, 0.3928, 0.3286]], "relaxed_in": "r²SCAN", "starting_structure": "a calculated one from the Alexandria database"}, "values": {"filled_shells": {"Zn 3d": {"electrons_per_atom": 9.9, "centre_eV": -4.76, "lower_mark_eV": -5.7, "upper_mark_eV": -2.5}, "Ti 3d": {"electrons_per_atom": 2.0, "centre_eV": -3.37, "lower_mark_eV": -4.8, "upper_mark_eV": -1.8}, "O 2p": {"electrons_per_atom": 5.1, "centre_eV": -2.65, "lower_mark_eV": -5.0, "upper_mark_eV": -0.9}}, "shares_within_0.3_eV_of_the_valence_band_top_percent": {"O 2p": 92, "Zn 3d": 4, "Ti 3d": 1, "Sr 4d": 1, "the rest": 1}, "shares_within_0.3_eV_of_the_conduction_band_bottom_percent": {"Ti 3d": 91, "O 2p": 5, "the rest": 3}, "shares_of_the_highest_filled_state_percent": {"O 2p": 92, "Zn 3d": 5, "Ti 3d": 2, "Sr 4d": 1, "the rest": 1}, "shares_of_the_lowest_empty_state_percent": {"Ti 3d": 94, "O 2p": 5, "Sr 4d": 1, "the rest": 1}}, "ground_state": {"method": "r²SCAN", "program": "our DFT code", "energy_above_hull_meV_per_atom": 56, "magnetic_order": "none"}, "run_times": {"this_property": ["Our DFT code, r²SCAN single point with density of states, 2 runs (12 atoms, 7×7×7 k-mesh, 16×16×16 k-mesh for the density of states): 61 to 75 s each on 16 vCPUs (AMD EPYC).", "Of these, the runs added for the analysis of the shells (methods run: r²SCAN) used 16 vCPU-minutes.", "Of these, the runs added for the analysis of the band edges (methods run: r²SCAN) used 20 vCPU-minutes.", "A calculation may also rest on runs that weren't added for it."]}}